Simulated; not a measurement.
{"material": "amorphous Ta₄₇Ti₂₁W₁₆Zr₁₆ oxide", "family": "optical oxide films and glasses", "design": {"base": "Ta", "second": "Zr", "second_percent": 16, "third": "W", "third_percent": 16, "fourth": "Ti", "fourth_percent": 21}, "nominal_atomic_percent": {"O": 70.54, "Ta": 13.84, "Ti": 6.19, "W": 4.71, "Zr": 4.71}, "method": "One cell of this glass, which learned potentials quenched from the melt and DFT then relaxed. One cell's values scatter about the glass's. Springs kept the hot anions from pairing. So fast a quench leaves more disorder than a real glass has, and the composition may really crystallise or unmix. VASP then calculated the cells in r²SCAN+rVV10 at one k-point, without spin. A cell counts as relaxed if no force is over 0.15 eV/Å. A learned potential proposes how the ions follow a strain or a field, and directions in which it slides are pinned. That can leave one cell's modulus a fifth too high. The moduli are Voigt's averages, an upper bound. Neighbours are counted within 1.32 times the cation's usual distance to its three nearest anions, and their means are over the cations. The mean bond length averages each kind of bond's median. The formation energy is from the elements' crystals and molecules, whose runs had their own cutoff and k-meshes, with no correction. The electrons' responses are plain r²SCAN's. The spectrum is of independent electrons on a finer mesh, with the empty bands raised by HSE06's shift. Tauc's line is fitted where α is 30,000 to 200,000 per cm, and no gap is given where it ends well below the cells' lowest transitions. The index is at 633 nm, from ε∞ in a finite field, with that spectrum's dispersion.", "check_against_measurements": {"summary": "Against measurements on dense films and bulk glasses of oxides and oxynitrides, this method's mean error, and its root-mean-square error in a change, were: density 1% low and 5% (45 cases); Young's modulus 18% low and 21% (29 cases); index 1% high and 3% (34 cases); dielectric constant κ 3% low and 37% (76 cases); Tauc gap 13% low and 23% (31 cases, and 1 with no value). Over amorphous materials of all sorts, they were 1% high and 2% for 50 bond lengths, and 1% high and 13% for 53 coordination numbers. No formation energy or thermal conductivity was compared.", "properties": {"density": {"bar": "met", "least_change_taken_as_resolved": "12%"}, "Young's modulus": {"bar": "missed, with an error in a change of 21% (23% among films), against a bar of 11% and 64% for predicting no change", "least_change_taken_as_resolved": "26%"}, "refractive index": {"bar": "missed, with an error in a change of 4.1% among films, against a bar of 3.5% and 19% for predicting no change", "least_change_taken_as_resolved": "7%"}, "dielectric constant κ": {"bar": "missed, with an error in a change of 37% (45% among films), against a bar of 15% and 90% for predicting no change", "least_change_taken_as_resolved": "57%"}, "Tauc gap": {"bar": "missed, with an error in a change of 23%, against a bar of 9% and 39% for predicting no change", "least_change_taken_as_resolved": "26%"}, "mean bond length": {"bar": "missed, with an error in a change of 2.7% among films, against a bar of 2% and 22% for predicting no change", "least_change_taken_as_resolved": "4%"}, "mean coordination number": {"bar": "missed, with an error in a change of 13% (15% among films), against a bar of 10% and 69% for predicting no change", "least_change_taken_as_resolved": "17%"}}}, "atoms_in_the_cell": {"O": 71, "Ta": 14, "Ti": 7, "W": 4, "Zr": 5}, "density_g_per_cm3": 6.589, "youngs_modulus_gpa": 109.375, "mean_coordination": 5.867, "mean_bond_length_angstrom": 1.988, "formation_energy_ev_per_atom": -3.044, "static_dielectric_constant": 19.165, "refractive_index": 2.199, "tauc_gap_ev": 4.091, "bulk_modulus_gpa": 86.812, "shear_modulus_gpa": 42.393, "electronic_dielectric_constant": 4.601, "hse06_gap_between_levels_at_gamma_ev": 3.734, "failures": [], "structure_from_the_learned_potential": {"cubic_cell_side_angstrom": 11.015, "positions_angstrom": {"O": [[8.789, 6.162, 9.397], [1.117, 6.74, 2.843], [6.779, 11.006, 4.71], [7.032, 1.127, 2.481], [9.533, 7.466, 7.127], [2.317, 8.933, 5.735], [10.267, 10.559, 8.514], [9.175, 0.04, 3.364], [1.398, 6.322, 10.926], [2.733, 3.597, 2.709], [4.419, 7.61, 6.812], [0.016, 9.128, 4.682], [10.538, 0.411, 0.173], [1.77, 3.076, 7.815], [5.35, 10.539, 0.11], [9.134, 4.241, 7.599], [5.571, 2.465, 7.137], [6.896, 7.657, 10.759], [1.775, 6.348, 5.909], [5.809, 6.823, 3.066], [2.271, 0.271, 4.319], [10.385, 6.915, 4.68], [0.819, 2.147, 3.898], [2.789, 10.277, 8.341], [8.452, 5.814, 3.199], [7.511, 4.681, 5.902], [3.373, 6.963, 4.226], [10.311, 8.4, 10.585], [3.606, 4.954, 7.295], [0.024, 4.605, 3.065], [2.91, 3.345, 5.313], [10.198, 5.772, 0.872], [4.986, 10.282, 6.426], [5.127, 5.432, 5.231], [8.024, 8.822, 3.947], [0.527, 3.212, 0.82], [4.248, 8.165, 0.682], [6.376, 4.049, 3.199], [2.848, 4.232, 0.103], [2.166, 9.913, 0.692], [7.061, 4.841, 0.447], [7.808, 10.36, 9.411], [0.888, 0.303, 6.49], [8.629, 2.593, 0.305], [3.573, 1.294, 6.556], [0.279, 5.582, 8.681], [8.844, 3.005, 3.173], [6.721, 6.998, 8.018], [3.053, 0.962, 10.412], [4.219, 3.052, 9.076], [5.383, 2.566, 0.688], [8.255, 1.499, 7.719], [2.879, 8.024, 9.618], [7.097, 2.233, 5.416], [4.871, 5.904, 9.94], [9.418, 10.294, 6.045], [9.715, 1.795, 5.216], [6.84, 4.467, 8.491], [5.397, 9.378, 2.781], [2.716, 8.929, 3.105], [0.428, 10.643, 2.527], [10.564, 2.664, 9.054], [7.715, 6.994, 5.547], [9.99, 8.139, 2.245], [3.348, 6.19, 1.703], [5.394, 9.215, 9.034], [7.883, 9.825, 1.159], [11.001, 4.107, 5.857], [7.543, 9.346, 7.046], [3.039, 1.103, 2.107], [4.556, 1.635, 4.187]], "Ta": [[5.463, 1.05, 5.71], [8.201, 6.123, 7.27], [10.517, 6.586, 10.262], [6.809, 5.593, 4.086], [10.359, 2.216, 10.863], [0.078, 3.99, 7.759], [1.395, 7.638, 4.536], [9.209, 8.402, 5.39], [6.781, 5.922, 10.031], [3.773, 2.613, 10.794], [7.034, 10.152, 2.974], [3.371, 6.681, 10.772], [2.573, 10.592, 6.569], [7.389, 3.213, 7.172]], "Ti": [[10.116, 6.445, 2.799], [10.469, 3.382, 4.253], [3.495, 3.059, 7.404], [6.662, 9.508, 10.609], [4.28, 7.656, 2.558], [5.828, 8.791, 7.396], [8.242, 1.509, 4.042]], "W": [[8.725, 10.737, 7.846], [3.709, 6.217, 5.997], [2.762, 2.301, 3.905], [2.206, 10.525, 2.366]], "Zr": [[1.497, 4.96, 1.572], [3.585, 9.925, 10.166], [10.956, 0.217, 4.679], [9.913, 9.728, 1.107], [7.098, 3.046, 1.581]]}}, "structure_relaxed_by_dft": {"cubic_cell_side_angstrom": 10.94, "positions_angstrom": {"O": [[8.712, 6.14, 9.296], [1.096, 6.619, 2.871], [6.712, 0.042, 4.667], [6.935, 1.101, 2.427], [9.44, 7.47, 7.048], [2.264, 8.864, 5.738], [10.263, 10.403, 8.406], [9.121, 0.008, 3.224], [1.352, 6.468, 10.903], [2.858, 3.469, 2.354], [4.322, 7.474, 6.783], [0.011, 9.035, 4.626], [10.49, 0.323, 0.133], [1.825, 3.101, 7.73], [5.307, 10.487, 0.105], [9.097, 4.181, 7.609], [5.607, 2.318, 7.277], [6.84, 7.609, 10.671], [1.76, 6.249, 5.994], [5.767, 6.833, 3.058], [2.44, 0.258, 4.27], [10.297, 6.815, 4.666], [0.894, 2.121, 3.903], [2.85, 10.352, 8.248], [8.391, 5.731, 3.154], [7.649, 4.628, 5.784], [3.346, 6.806, 4.26], [10.12, 8.375, 10.581], [3.74, 4.805, 7.373], [0.018, 4.473, 2.963], [2.876, 3.73, 4.935], [10.147, 5.658, 0.837], [4.847, 10.245, 6.303], [5.186, 5.336, 5.276], [7.858, 8.787, 3.893], [0.849, 3.007, 0.723], [4.255, 8.076, 0.693], [6.268, 4.029, 3.127], [2.827, 4.45, 10.894], [2.205, 9.8, 0.74], [6.98, 4.75, 0.368], [7.796, 10.324, 9.362], [0.91, 0.338, 6.398], [8.709, 2.597, 0.399], [3.507, 1.461, 6.381], [0.305, 5.557, 8.647], [8.72, 2.968, 3.155], [6.671, 7.006, 7.937], [2.895, 0.966, 10.419], [4.093, 2.886, 9.39], [5.158, 2.567, 0.841], [8.318, 1.493, 7.641], [2.877, 8.008, 9.509], [7.012, 2.269, 5.377], [4.839, 5.902, 9.768], [9.335, 10.223, 5.945], [9.64, 1.749, 5.136], [6.787, 4.525, 8.305], [5.119, 9.42, 2.818], [2.579, 8.747, 3.142], [0.491, 10.604, 2.538], [10.55, 2.601, 8.985], [7.604, 6.959, 5.488], [9.915, 8.044, 2.266], [3.299, 6.148, 1.714], [5.354, 9.199, 8.921], [7.739, 9.724, 1.186], [10.898, 4.075, 5.797], [7.427, 9.338, 6.983], [3.034, 1.117, 2.022], [4.582, 1.775, 4.108]], "Ta": [[5.39, 1.106, 5.694], [8.141, 6.072, 7.199], [10.434, 6.594, 10.195], [6.736, 5.557, 4.049], [10.398, 2.137, 10.788], [0.156, 3.959, 7.71], [1.385, 7.521, 4.569], [9.118, 8.334, 5.294], [6.722, 5.892, 9.904], [3.401, 2.568, 0.287], [6.827, 10.078, 2.931], [3.35, 6.635, 10.663], [2.629, 10.558, 6.458], [7.432, 3.18, 7.092]], "Ti": [[10.046, 6.333, 2.772], [10.383, 3.338, 4.222], [3.651, 2.969, 7.736], [6.617, 9.45, 10.505], [4.185, 7.58, 2.566], [5.741, 8.692, 7.302], [8.157, 1.448, 3.979]], "W": [[8.703, 10.637, 7.776], [3.672, 6.013, 6.013], [2.814, 2.389, 3.827], [2.267, 10.413, 2.407]], "Zr": [[1.49, 4.989, 1.502], [3.543, 9.913, 10.086], [10.907, 0.193, 4.645], [9.781, 9.713, 1.247], [7.004, 3.027, 1.537]]}}, "run_times": ["melt and quench on the learned potential PET-MAD-S 1.6 (with VASP's single points, to correct its pressure), 6 runs (99 to 102 atoms): 11,338 to 16,086 s each on 4 vCPUs (AMD EPYC).", "r²SCAN+rVV10 relaxation in VASP, 6 runs (99 to 102 atoms): 1,012 to 3,284 s each on 16 vCPUs (AMD EPYC, Intel Xeon).", "r²SCAN response to a field in VASP, 4 runs (99 to 102 atoms): 1,639 to 3,235 s each on 16 vCPUs (AMD EPYC, Intel Xeon).", "r²SCAN+rVV10 force constants in VASP, 4 runs (99 to 102 atoms): 708 to 1,218 s each on 16 vCPUs (AMD EPYC, Intel Xeon).", "r²SCAN+rVV10 elastic constants in VASP, 5 runs (99 to 102 atoms): 984 to 1,496 s each on 16 vCPUs (AMD EPYC, Intel Xeon).", "HSE06 levels in VASP, 4 runs (99 to 102 atoms): 236 to 383 s each on 16 vCPUs (AMD EPYC, Intel Xeon).", "r²SCAN optical spectrum in VASP, 4 runs (99 to 102 atoms): 712 to 1,034 s each on 16 vCPUs (AMD EPYC, Intel Xeon).", "r²SCAN response to a field in VASP (again, by damped steps, as the Born charges had missed their sum rule), 2 runs (99 to 102 atoms): 3,385 to 6,662 s each on 16 vCPUs (AMD EPYC).", "r²SCAN+rVV10 elastic constants in VASP, with no result: 1,484 s on 16 vCPUs (AMD EPYC)."]}